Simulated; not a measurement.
{"formula": "Sr3CrAs3", "space_group": "Cmce", "property": "orbital make-up of the electronic states", "method": {"name": "r²SCAN+rVV10, with Löwdin's projections of the states", "program": "our DFT code", "known_error": "In our tests on 61 crystals, our DFT code and VASP agreed within 0.05 eV on a centre and 1 point on a share nine times in ten, but another choice of orbitals often changes a share by 10 to 60% of itself, and typically moves a centre by 0.1 eV, or by 0.3 for an early metal's d and 0.7 for a metal's p."}, "notes": ["Our DFT code projects the states on free atoms' orbitals, made orthogonal by Löwdin's method, and our own script averages over energy, so counts and shares are approximate.", "A shell's centre is the mean energy of the middle 80% of its filled states, over all its element's atoms, and its marks are the means around their 10% and 90% points. Its count includes its share of the bonds, so a formally empty shell has one too.", "Energies are from the valence-band top, and states are counted down to −17 eV. A shell may have gaps between its marks, so its centre is a mean and needn't be a level. Weight in a distant band can pull a mark far out, and the centre too.", "The shares of the highest filled and the lowest empty state are means over any states that are degenerate with them. Those within 0.3 eV can differ, since a flatter band nearby can outweigh that state.", "The rest of the states lies in shells that aren't named, such as most elements' outer s, or in no orbital, as between the atoms. Most metals' empty p shells aren't projected on, so their neighbours' counts and shares take in part of that weight.", "The empty d shell of Sr is projected on for the shares, and not for the counts.", "The d shell of Sr is wide enough to take in part of the neighbours' states, so its weight in the filled states can be too high.", "The remaining notes are on the crystal's structure and ground state.", "r²SCAN puts the magnetic metals Cr, Fe and Co too low in energy beside many of their compounds, so one that has been made can seem unstable, most of all where that element is among its competing phases.", "r²SCAN+rVV10 can choose the wrong magnetic order, or give one to a crystal that really has none."], "caution": "The crystal's structure or ground state is in some doubt; see the notes after the results.", "structure": {"cell": {"a": 19.186, "b": 6.554, "c": 12.666}, "sites": [["Sr", "8f", 0, 0.1693, 0.1557], ["Sr", "16g", 0.1773, 0.1889, 0.869], ["Cr", "8d", 0.4192, 0, 0], ["As", "8f", 0, 0.2144, 0.4001], ["As", "16g", 0.158, 0.1976, 0.6187]], "relaxed_in": "r²SCAN+rVV10", "starting_structure": "a calculated one from the Alexandria database"}, "values": {"filled_shells": {"Cr 3d": {"electrons_per_atom": 4.9, "centre_eV": -2.08, "lower_mark_eV": -3.8, "upper_mark_eV": -0.5}, "As 4s": {"electrons_per_atom": 1.7, "centre_eV": -10.05, "lower_mark_eV": -10.8, "upper_mark_eV": -9.1}, "As 4p": {"electrons_per_atom": 4.6, "centre_eV": -1.93, "lower_mark_eV": -3.3, "upper_mark_eV": -0.7}}, "shares_within_0.3_eV_of_the_valence_band_top_percent": {"As 4p": 43, "Cr 3d": 34, "Sr 4d": 19, "the rest": 3}, "shares_within_0.3_eV_of_the_conduction_band_bottom_percent": {"Cr 3d": 36, "As 4p": 33, "Sr 4d": 24, "As 4s": 2, "the rest": 5}, "shares_of_the_highest_filled_state_percent": {"As 4p": 45, "Cr 3d": 30, "Sr 4d": 22, "As 4s": 1, "the rest": 2}, "shares_of_the_lowest_empty_state_percent": {"Cr 3d": 34, "As 4p": 30, "Sr 4d": 28, "As 4s": 4, "the rest": 4}, "other_spins_edge_below_the_valence_band_top_eV": 0.64, "other_spins_edge_above_the_conduction_band_bottom_eV": 0.83, "top_and_bottom_have_opposite_spins": false}, "ground_state": {"method": "r²SCAN+rVV10", "program": "our DFT code", "energy_above_hull_meV_per_atom": 28, "magnetic_order": "ferromagnetic"}, "notes_on_the_results": {"notes": ["The remaining notes are on the crystal's structure and ground state.", "Calculated moments can open a gap as narrow as this crystal's in one that is really a metal, as r²SCAN's do in TaSe₂, though a real gap may also be wider."]}, "run_times": {"this_property": ["Our DFT code, r²SCAN+rVV10 single point with density of states, 2 runs (28 atoms, 75 k-points, 405-point k-mesh for the density of states, spin-polarised): 3.3 to 7.2 min each on 16 vCPUs.", "Of these, the runs added for the analysis of the shells (methods run: r²SCAN+rVV10) used 53 vCPU-minutes.", "Of these, the runs added for the analysis of the band edges (methods run: r²SCAN+rVV10) used 1.9 vCPU-hours.", "A calculation may also rest on runs that weren't added for it."]}}